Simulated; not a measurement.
{"formula": "YAgSnCl6", "space_group": "P-31c", "property": "relaxed structure and formation energy", "method": {"name": "r²SCAN+rVV10", "program": "dft"}, "notes": ["A learned potential took the relaxation's first steps, and DFT finished it. No distortion of lower symmetry was looked for, except any that an order of spins or orbitals brings, so the crystal may be unstable against one.", "The values with spin–orbit coupling rest on a further run, with no atom moved. All the others leave it out.", "The hull is built from a list of measured and predicted phases of these elements, in the same method. Most of those were relaxed by a learned potential and then loosely by DFT, which in a few left the potential's cell as it was.", "In our tests the cohesive energies of 22 transition metals missed by 0.4 eV per atom on average, and a compound carries its elements' errors in proportion.", "Through its 6 Cl, Ag shares edges with 3 Y, and corners with 6 Sn. Through its 6 Cl, Y shares edges with 3 Ag, and corners with 6 Sn. Through its 6 Cl, Sn shares corners with 6 Ag and 6 Y.", "Our list of phases has no other structure of this formula, so none was compared.", "r²SCAN+rVV10 puts Cu's and Ag's filled d levels too high, so such a compound's gap is typically 1 to 2 eV too narrow, and can close."], "values": {"formation_energy_eV_per_atom": -1.721, "energy_above_hull_meV_per_atom": 37, "cohesive_energy_eV_per_atom": 3.82, "band_gap_eV": 3.15, "gap_is_direct": false, "least_direct_gap_eV": 3.29, "density_g_per_cm3": 3.56, "volume_Å3_per_atom": 27.34, "magnetic_order": "none", "formation_energy_with_spin_orbit_eV_per_atom": -1.716, "band_gap_with_spin_orbit_eV": 3.08, "least_direct_gap_with_spin_orbit_eV": 3.09, "dimensions_of_bonding": 3, "is_polar": false, "nearest_neighbours_Å": {"Y–Cl": 2.64, "Ag–Cl": 2.73, "Sn–Cl": 2.83}, "neighbours": {"Ag": "6 Cl at 2.73 Å [AgCl₆ octahedron, angles 85 to 92°]", "Y": "6 Cl at 2.64 Å [YCl₆ octahedron]", "Sn": "6 Cl at 2.83 Å [SnCl₆ octahedron]", "Cl": "1 Y at 2.64 Å, 1 Ag at 2.73 Å and 1 Sn at 2.83 Å"}, "shortest_distances_of_other_pairs_Å": {"Ag–Y": 3.91}, "lowest_mixture_of_other_formulas": [{"formula": "YCl3", "space_group": "Cmcm", "share_of_atoms": 0.444, "formation_energy_eV_per_atom": -2.705, "structure_is_from": "our own calculations"}, {"formula": "SnCl2", "space_group": "Pnma", "share_of_atoms": 0.333, "formation_energy_eV_per_atom": -1.218, "structure_is_from": "the Materials Project"}, {"formula": "AgCl", "space_group": "Fm-3m", "share_of_atoms": 0.222, "formation_energy_eV_per_atom": -0.673, "structure_is_from": "the Materials Project"}], "energy_above_that_mixture_meV_per_atom": 37}, "structure": {"cell": {"a": 6.776, "c": 12.376}, "sites": [["Ag", "2c", "1/3", "2/3", 0.25], ["Y", "2d", "2/3", "1/3", 0.25], ["Sn", "2b", 0, 0, 0], ["Cl", "12i", 0.0096, 0.3526, 0.627]], "relaxed_in": "r²SCAN+rVV10", "before_relaxation": {"source": "a calculated one from the Alexandria database", "space_group": "P-31c", "cell": {"a": 6.884, "c": 12.626}, "sites": [["Ag", "2c", "1/3", "2/3", 0.25], ["Y", "2d", "2/3", "1/3", 0.25], ["Sn", "2b", 0, 0, 0], ["Cl", "12i", 0.0135, 0.3513, 0.6291]]}}, "notes_on_the_results": {"notes": ["The formation energy is relative to fcc Ag, hcp Y (ferromagnetic in r²SCAN+rVV10, unlike the real metal; the moments lower that metal by about 40 meV per Y atom), grey Sn and Cl₂ molecules.", "The YCl₃ in the mixture lies 29 meV per atom below a measured form, which is in space group C2/m (COD 1528118).", "No moments survive from a start with parallel spins.", "The band gap is indirect, from a point near k = (0.33, 0.33, 0.42) to M. The least direct gap lies at a point near k = (0.35, 0.3, 0.36). Here k is in the reciprocal axes of the conventional cell."], "on_the_method": {"known_error": "On compounds with a large volume per atom in our tests, it missed measured formation enthalpies by 0.06 eV per atom and volumes by 1.7% on average. Its competing phases and elements may have used any of our builds. Put on one zero, their energies agreed within 0.13 meV per atom in nine of ten, but about one magnetic run in fifty ended in another state."}}, "run_times": {"relaxation_and_ground_state": ["The learned potential PET-MAD, first guess at the structure, which DFT may not use (18 atoms): 12 s on 4 vCPUs (AMD EPYC).", "r²SCAN+rVV10 single point, 3 runs (18 atoms): from 10 s (18 k-points) to 18 s (32 k-points, spin-polarised) on 4 vCPUs, summing to 43 s.", "r²SCAN+rVV10 relaxation (18 atoms, 32 k-points, 6 steps): 13 s on 16 vCPUs (Intel Xeon).", "r²SCAN+rVV10 single point with band energies, 4 runs (18 atoms, 32 k-points): from 7 s (bands at 13 k-points) to 12 s (bands at 26 k-points) on 16 vCPUs (Intel Xeon), summing to 38 s.", "r²SCAN+rVV10 single point with band energies (18 atoms, 32 k-points, bands at 6 k-points): 13 s on 4 vCPUs (Intel Xeon).", "r²SCAN+rVV10+SOC single point with band energies (18 atoms, 18 k-points, bands at 9 k-points): 22 s on 16 vCPUs (Intel Xeon).", "Together these used 24 vCPU-minutes."]}}